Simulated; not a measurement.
{"property": "adsorption energy", "adsorbate": "Si(nPr)Cl3", "adsorbate_name": "trichloro(propyl)silane", "adsorbate_formula": "C3H7Cl3Si", "surface": "TiN(111), with a full layer of O in the places of the next N", "series": ["Adsorption of Si(nPr)Cl3 on TiN(111), changing how the surface is ended"], "definition": "The energy of the slab with one adsorbate, less those of the relaxed clean slab and the free adsorbate, so that a negative one means binding. It has no zero-point, thermal or spin–orbit term.", "method": "Plane-wave PAW DFT, with a dipole correction and Gaussian smearing of 0.2 eV, extrapolated to none. r²SCAN+rVV10 relaxed the slabs at a cutoff of 570 eV with a shifted 2×2 mesh, and their energies are single points with a shifted 3×3 mesh. rev-vdW-DF2 and vdW-DF2 each relaxed the lowest structure and its references again, with no search of its own (so a looser form may be lower in it) and with the slab scaled to its own lattice, at 510 eV (570 for vdW-DF2). The free adsorbate is in a box, at Γ with 0.01 eV of smearing, relaxed from a conformer that the learned potential OrbMol chose. The DFT code's cutoffs are the middle of a smooth edge, and its single points have its search for lower electronic states. The slab's runs have no spin.", "slab": "The slab was cut from the bulk crystal, with 7 atomic layers, of which 4 are Ti. The lowest 3 are held at the bulk's places. A held layer of O covers its back. Its cell has 48 Ti, 36 N and 24 O, and one adsorbate on one side, which is 1.08 per nm².", "search": "The learned potential PET-MAD with D3 and another learned potential proposed poses from 240 starts and 48 further moves. DFT took a few steps in 10 trials, and went on to relax 4. The search was for the whole molecule, and didn't look for its reactions, whose products may lie much lower. Starts were put in contact, so a barrier may lie between the gas and a structure here.", "known_errors": "This sort of face wasn't checked against measurements. On others r²SCAN+rVV10 mostly bound small adsorbates too strongly, with mean errors of 23% for atoms, radicals and CO on bare metals, 31% for other molecules there and 41% on bare conducting compounds. Against the RPA on its own structures, on Cu, Ru, Mo and TiN, r²SCAN+rVV10 bound molecules more strongly by 0.42 eV on average (44%, in 38 cases), and atoms and radicals by 0.45 eV (12%, in 17). rev-vdW-DF2 did so by 21% and 13%. In 70 random cases, two searches that were at least as thorough as this one differed by over 0.05 eV in five (by up to 1.2 eV, or about 50%), and in a sixth only one of them found a minimum with the molecule whole. So a lower structure is missed in a few per cent or more. In 25 cases, 1.3 to 2 times the area moved the energy by 0.02 eV on average (1%), and 0.19 at most. On ten metallic faces two more held layers moved CO's and O's energies by 0.06 eV on average (2%), and by 0.13 at most.", "notes": ["The full, ordered layer is an idealised ending."], "adsorption_energy_eV": {"r²SCAN+rVV10": -0.59, "rev-vdW-DF2": -0.51, "vdW-DF2": -0.56}, "agreement": "The 3 functionals agree on the sign. They span 0.08 eV, or 14% of r²SCAN+rVV10's value.", "log10_of_the_desorption_rate_per_s": {"about": "Only an estimate, which takes the binding energy for the barrier. Its prefactor of 1e16 per second is assumed, and could be off by two or three powers of ten. Each 0.1 eV of error in the energy is about another, and r²SCAN+rVV10 mostly binds too strongly, so the true rate is probably higher, and may lie outside the range. A reaction may come first.", "150 °C": {"r²SCAN+rVV10": 9, "range_over_the_functionals": [9, 10]}, "300 °C": {"r²SCAN+rVV10": 11, "range_over_the_functionals": [11, 12]}}, "in_r²SCAN+rVV10": {"geometry": {"about": "A bond here is a distance within 0.4 Å of the sum of two covalent radii, or 0.3 Å with H.", "binding": "No atom of it is within bonding distance of the surface, and it has no ordinary hydrogen bond.", "pair_that_comes_nearest_to_a_bond_ang": {"adsorbate Cl to surface Ti": 4.09}, "height_of_its_lowest_Cl_over_the_outermost_O_ang": 2.86, "largest_move_in_the_slab_but_for_H_ang": {"Ti": 0.01}, "shortest_distance_to_its_periodic_images_ang": 4.75}, "parts_of_the_energy_eV": {"straining_the_slab": 0.0, "straining_the_adsorbate": 0.01, "between_its_periodic_images_without_the_slab": -0.02, "joining_the_two_in_those_shapes": -0.58}, "rVV10's_term_within_the_whole_eV": -0.48, "bader_charges_e": {"net_on_the_adsorbate's_atoms": 0.02}, "dipole_of_the_free_adsorbate_debye": 2.16, "work_function_clean_and_covered_eV": [5.64, 5.82], "d_band_centre_of_the_clean_site_from_the_fermi_level_eV": {"Ti": 0.69}, "structure": {"about": "In Å, from the slab's nearest atom, with z along the outward normal.", "cell_ang": [[10.347, 0.0, 0.0], [-5.174, 8.961, 0.0], [0.0, 0.0, 30.0]], "adsorbate": ["Si -1.52 -3.04 3.64", "C 1.70 -0.38 3.11", "C 0.97 -1.70 3.29", "C -0.55 -1.55 3.14", "H 1.42 0.33 3.89", "H 1.45 0.08 2.15", "H 2.78 -0.51 3.14", "H 1.33 -2.43 2.55", "H 1.22 -2.12 4.27", "H -0.81 -1.30 2.11", "H -0.92 -0.73 3.77", "Cl -1.51 -3.24 5.68", "Cl -3.46 -2.90 3.02", "Cl -0.72 -4.76 2.86"], "nearest_atoms_of_the_slab": ["O 0.00 0.00 0.00", "O -2.58 -1.49 0.00", "O 2.59 1.49 0.00", "O 0.00 -2.98 0.00", "O 2.59 -1.49 0.00", "O 0.00 -5.98 0.00", "O -2.59 -4.48 0.00", "Ti -1.71 0.01 -0.93", "Ti 0.87 1.51 -0.93", "O -5.17 -2.99 0.00", "Ti 0.87 -1.48 -0.93", "O 2.59 -4.48 0.00", "Ti -1.72 -2.98 -0.93", "Ti 3.46 0.01 -0.92", "O 0.00 2.99 0.00"]}}, "as_the_other_functionals_relaxed_it": {"rev-vdW-DF2": {"lattice_longer_by_percent": 0.1, "distance_from_its_Cl_to_Ti_ang": 4.13}, "vdW-DF2": {"lattice_longer_by_percent": 2.5, "distance_from_its_Cl_to_Ti_ang": 4.17, "note": "Relaxed again without the adsorbate, its slab ended 0.02 eV below its first form in this functional, and its energies count from that lower one."}}, "orbital_levels_from_the_vacuum_eV": {"about": "An empty level within 1.2 eV of the vacuum is left out.", "r²SCAN+rVV10": {"free_adsorbate": {"highest_filled": -7.87}}}, "runs_below": "They are those on the slab with its adsorbate, and any that ran out of memory. The references' had like inputs, and are left out with their warnings. The first steps were stopped after six on purpose, which the DFT code can call a failure.", "run_times": ["relaxations with a learned potential, and not DFT (122 atoms): 37 s on one shared H100.", "search for poses with the learned potential PET-MAD-S 1.6.0 and D3 (122 atoms): 1,238 s on 16 vCPUs (AMD EPYC).", "r²SCAN+rVV10 first steps from several poses in the DFT code, 3 runs (122 atoms): 474 to 851 s each on 8 vCPUs (AMD EPYC).", "r²SCAN+rVV10 relaxation, 4 runs (122 atoms): 83 to 1,799 s each on 8 vCPUs (AMD EPYC, Intel Xeon).", "run in the DFT code that needed more memory, 2 runs: 558 to 1,557 s each on 8 vCPUs (AMD EPYC, Intel Xeon).", "r²SCAN+rVV10 single point (122 atoms): 548 s on 16 vCPUs (Intel Xeon).", "r²SCAN+rVV10 single point, 3 runs (122 atoms): 945 to 1,280 s each on 8 vCPUs (Intel Xeon).", "rev-vdW-DF2 relaxation (122 atoms): 819 s on 8 vCPUs (Intel Xeon).", "rev-vdW-DF2 single point (122 atoms): 111 s on 8 vCPUs (AMD EPYC).", "vdW-DF2 relaxation (122 atoms): 741 s on 8 vCPUs (AMD EPYC).", "vdW-DF2 single point (122 atoms): 163 s on 8 vCPUs (AMD EPYC)."]}